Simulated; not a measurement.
{"formula": "AcMg2Pt", "space_group": "Cmcm", "property": "plasma frequency and Fermi velocity", "method": {"name": "r²SCAN", "program": "The DFT code and BoltzTraP2 26.3.1", "known_error": "In our tests on 28 metals, its plasma frequencies missed the measured ones by 13% in the median and were mostly too high, most of all in the magnets Fe and FeSn, at 1.7 and 2.6 times the measured."}, "notes": ["BoltzTraP2 interpolated the bands from 1212 irreducible k-points. The sums over the Fermi surface are at 300 K, without spin–orbit coupling. The plasma frequency is Drude's, unscreened. All electrons are taken to have one mean free path λ, which isn't calculated. Correlations that make electrons heavier are left out."], "structure": {"cell": {"a": 4.36, "b": 10.931, "c": 8.368}, "sites": [["Ac", "4c", 0, 0.0567, 0.25], ["Mg", "8f", 0, 0.3366, 0.0573], ["Pt", "4c", 0, 0.7734, 0.25]], "relaxed_in": "r²SCAN", "starting_structure": "a calculated one from the Open Quantum Materials Database"}, "values": {"plasma_frequency_eV": 3.3, "rms_fermi_velocity_1e5_m_per_s": 4.72, "resistivity_times_mean_free_path_1e-16_ohm_m2": 23.0, "lowest_plasma_frequency_eV": 2.21, "highest_plasma_frequency_eV": 4.26, "resistivity_times_mean_free_path_along_best_axis_1e-16_ohm_m2": 14.9, "resistivity_times_mean_free_path_along_worst_axis_1e-16_ohm_m2": 42.7}, "ground_state": {"method": "r²SCAN", "program": "dft", "energy_above_hull_meV_per_atom": 0, "magnetic_order": "none"}, "notes_on_the_results": {"notes": ["The plasma frequency is 4.26 eV along a, 3.10 along c and 2.21 along b, with a root mean square of 3.30. On their own k-mesh, these sums have 0.47 states per eV and atom at the Fermi level.", "The resistivity times λ is 14.9 × 10⁻¹⁶ Ω m² along a, 25.2 along c and 42.7 along b, with a harmonic mean of 23.0."]}, "run_times": {"this_property": ["r²SCAN single point with band energies (8 atoms, 240 k-points, bands at 88 k-points): 54 s on 4 vCPUs (Intel Xeon).", "r²SCAN single point with band energies, 6 runs (8 atoms, 240 k-points): from 22 s (bands at 193 k-points) to 88 s (bands at 1,212 k-points) on 16 vCPUs (Intel Xeon), summing to 3.8 min.", "BoltzTraP2, band interpolation and Boltzmann transport, 4 runs (8 atoms, 6 bands): from 3 s (460 irreducible k-points) to 8 s (1,212 irreducible k-points) on 4 vCPUs (AMD EPYC), summing to 21 s.", "Together these used 66 vCPU-minutes."]}}